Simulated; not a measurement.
{"formula": "MoSe2", "space_group": "P-6m2", "property": "electric field gradients and quadrupole couplings", "method": {"name": "r²SCAN+rVV10", "program": "dft", "known_error": "In our tests on 74 crystals, 83 quadrupole couplings of various elements lay typically 10% from the measured ones, and within 25% four times in five, though small ones can be far off."}, "notes": ["The gradients are for atoms at rest. Vzz is the tensor's principal value of largest size. A coupling is the size of eQVzz/h, for the isotope's tabulated quadrupole moment Q (Stone, IAEA, INDC(NDS)-0833, 2021).", "The remaining notes are on the crystal's structure and ground state.", "The gap in r²SCAN+rVV10 is typically 20 to 30% too narrow, by our tests."], "caution": "The crystal's structure or ground state is in some doubt; see the notes after the results.", "structure": {"cell": {"a": 3.302, "c": 7.165}, "sites": [["Mo", "1a", 0, 0, 0], ["Se", "2h", "1/3", "2/3", 0.2314]], "relaxed_in": "r²SCAN+rVV10", "starting_structure": "a calculated one from the Alexandria database"}, "values": {"sites": {"Mo": {"Vzz_1e21_V_per_m2": -6.97, "asymmetry": 0.0, "Vzz_axis": "along c", "isotope": "95Mo", "quadrupole_coupling_size_MHz": 3.71, "highest_NQR_line_MHz": 1.11}, "Se": {"Vzz_1e21_V_per_m2": -10.9, "asymmetry": 0.0}}}, "ground_state": {"method": "r²SCAN+rVV10", "program": "dft", "energy_above_hull_meV_per_atom": 26, "magnetic_order": "none"}, "notes_on_the_results": {"notes": ["By Löwdin's projections, Mo's d orbitals hold 5.24 electrons, and dxy + dx²−y² − (dxz + dyz)/2 − dz² is +0.02, with z along the axis of Vzz. These counts move charge from anions to cations, so they compare only between sites with like neighbours, and to about 0.03 electron. A positive imbalance makes Vzz more positive, but uneven p orbitals, which aren't counted, often outweigh it.", "The remaining notes are on the crystal's structure and ground state.", "The crystal lies 26 meV per atom above another structure of this formula, one from the Materials Project in space group R3m.", "Another structure of this formula, one from the Materials Project in space group P6_3/mmc, lies 20 meV per atom below the crystal."]}, "run_times": {"this_property": ["r²SCAN+rVV10 single point with electric field gradients (3 atoms, 726 k-points): 8 s on 4 vCPUs (AMD EPYC).", "r²SCAN+rVV10 single point (3 atoms, 726 k-points): 8 s on 4 vCPUs (AMD EPYC).", "Together these used 64 vCPU-seconds."]}}